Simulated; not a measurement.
{"what": "The least recoil energy that knocks HfF off a surface, as in sputtering and in the ion step of plasma atomic layer etching", "surface": "a rearranged form of fluorinated monoclinic HfO₂(-111), with F, then modified (O replaced by 2 F: 1 in the cell, or 0.8 per nm²)", "kick": "It's given to the group HfF, led by its Hf, with ligands that it shared with its neighbours, along the outward normal. All its atoms get the same velocity, whereas a real collision usually hits one. Of a recoil of the Hf alone, only 90% would be the motion of the group as a whole, so its threshold could be quite different.", "series": "Other records change the material, its ending, the modifier, its coverage, the kicked atoms or the angle.", "method": "Born–Oppenheimer molecular dynamics in plane-wave PAW DFT, with r²SCAN in VASP, a cutoff of 400 eV and no dipole correction. It has Γ alone, Gaussian smearing of 0.08 eV, whose free energy it follows, and the PAW files F, Hf_pv and O.", "search": "The kicked atoms are given one common velocity, and the rest start still, at 0 K. Velocity Verlet moves them on VASP's forces, with no thermostat and a time step that keeps each move under about 0.1 Å. As bonds stretch, the electrons are solved again from spin-polarised starts, and a lower state is taken. A trial near the threshold then goes back to about where that state became the lower. The energy that it still gains is added to the outward motion of the kicked atoms and their ligands. A trial ends once the leading atom has turned back, or has come clear, with whatever it carries, by 2.5 Å more than the covalent radii's sum and at least 4 Å, or by 0.8 Å less once it's over the whole slab and pulled by under 0.2 eV/Å. One that does neither in 1.6 ps or 700 steps, or that nears the slab's next image, counts as not leaving. One that is clear counts as leaving if it has energy to spare. That is its kinetic energy along the normal, less the binding that remains and the numerical drift of the total energy, of which a hot molecule, or one with atoms that weren't kicked, is charged only its rise's share. The binding comes from the slab and the fragment calculated apart, each neutral and as it stands. Kicks are tried until one that takes it off and one that doesn't lie within 6%. That assumes that a stronger kick never does less, which can fail where the atom runs into others or can take them with it. Where that seemed likely, a weaker kick was tried too.", "limits": "This is one site and one direction, and counts only the first flight. What leaves is taken to be neutral, and the electrons stay in their lowest state that was found. Their total spin is free to change, which a real flight may be too quick for, and would then cost more. There are no vibrations, which would spread the threshold, and no spin–orbit coupling, which would lower it for a heavy open-shell atom. It isn't the ion energy at which sputtering begins, since an ion passes on only part of its energy, and that has to be turned outwards.", "check_against_measurements": "Three thresholds in r²SCAN were checked against electron-beam damage. A threshold's largest part is the energy to free an atom, which was checked by 24 elements' cohesive energies, without zero-point or spin–orbit terms. In r²SCAN those are a mean of 0.36 eV (6%) off, and the differences between elements 0.51 eV (25%), of which 94% have the right sign. The three thresholds meet the marks that were set beforehand, and those differences miss theirs, of 20%. Neither check has a surface of this sort, so it's unchecked.", "slab": "Hf₃₆F₅₀O₄₇, over 131 Å². The slab was cut from the bulk crystal, with 3 trilayers, of which the lowest is held. Some of the top layer's O were each exchanged for two F, at places that were sought with the learned potential PET-MAD and ranked in r²SCAN+rVV10. That layer is an oxyfluoride, with about a quarter of the F below the surface. Its back has the same ending, which is held too. All that, and any count in its name, describes the surface as it was first made. A further search with nothing added, on learned potentials and then in DFT, found a rearranged form, which is the start here. Its energy against the first, in eV a cell, is -1.99 in r²SCAN+rVV10, -4.45 in RPBE and -2.62 in rev-vdW-DF2. Back bonds broken: 9 Hf–O and 16 Hf–F. New ones: 8 Hf–F and 11 Hf–O. Some F has gone into the slab, down to 4.9 Å under its top cation. A real surface needn't have this form. The modified layer is the lowest, in r²SCAN+rVV10 in our DFT code, of those that learned potentials proposed after 5,514 trial structures. A plasma leaves a layer that is less ordered, and often thicker. Its lattice is r²SCAN+rVV10's, from our DFT code. Its free atoms were relaxed in r²SCAN in VASP, to a largest force of 0.03 eV/Å.", "threshold_in_r²SCAN": {"eV": 26.4, "between_eV": [25.7, 27.11], "found": "as the middle of those two kicks, to within 2.7%", "the_Hf_leaves_just_above_it_as": "HfF₂O"}, "the_kicked_atoms": {"about": "In r²SCAN, before the kick. Bonds are judged by distance, up to 1.25 times the covalent radii's sum, but none is counted between a compound's cations, and only one for an H on a non-metal. Bader's charges scatter by about 0.1 e between like atoms.", "kicked_mass_Da": 197.5, "depth_of_the_Hf_under_the_highest_atom_Å": 4.87, "bonds_to_the_rest_Å": {"Hf–O": [2.01, 2.06, 2.14, 2.18, 2.28], "Hf–F": [2.28, 2.55], "F–Hf": [2.12]}, "bonds_within_the_group_Å": {"Hf–F": [2.04]}, "in_the_way": "Going straight, a kicked Hf would pass 1.91 Å from F 131. They're 2.55 Å apart at rest, and their covalent radii sum to 2.32. That atom is carried off too.", "Bader_charges_e": {"the_kicked_Hf": 2.68, "the_whole_group": 1.96, "mean_of_the_atoms_that_hold_it": {"F": -0.76, "Hf": 2.77, "O": -1.3}}, "the_slab's_gap_on_these_k_points_eV": 5.0}, "frozen_removal_energy": {"about": "The energy to take the kicked atoms far away with every atom frozen, theirs and the slab's, as single points on the r²SCAN structure. The slab and the free atoms are each neutral, and each the lowest that a few starting spins led to. The other methods start from r²SCAN's electronic states, and only rVV10 has long-range dispersion. Nothing relaxes, so it's more than a desorption energy.", "eV": {"r²SCAN": 21.17, "r²SCAN+rVV10": 21.64, "PBEsol": 20.87, "RPBE": 18.23, "HSE06": 20.97}, "the_methods": "agree that it costs energy", "spread_eV": 3.41, "spread_%_of_r²SCAN's": 16.1, "moments_in_r²SCAN_μB": {"free HfF": 1, "the slab that is left": 3.0}}, "trials_in_r²SCAN": [{"kick_eV": 21.84, "outcome": "the Hf turned back", "after_fs": 856, "steps_calculated": 313, "highest_rise_of_the_group's_centre_Å": 6.94, "gained_by_changes_of_spin_state_eV": 0.06, "drift_of_the_total_energy_%_of_the_kick": 9.1}, {"kick_eV": 25.7, "outcome": "HfF₃ comes clear, but would fall back", "after_fs": 360, "steps_calculated": 169, "highest_rise_of_the_group's_centre_Å": 7.85, "binding_that_remains_eV": 1.37, "spare_eV": -0.15, "gained_by_changes_of_spin_state_eV": 0.04, "drift_of_the_total_energy_%_of_the_kick": 3.3}, {"kick_eV": 27.11, "outcome": "HfF₂O leaves", "after_fs": 346, "steps_calculated": 165, "highest_rise_of_the_group's_centre_Å": 8.59, "binding_that_remains_eV": 0.1, "spare_eV": 2.36, "drift_of_the_total_energy_%_of_the_kick": 4.2}, {"kick_eV": 29.94, "outcome": "HfF₂O leaves", "after_fs": 283, "steps_calculated": 151, "highest_rise_of_the_group's_centre_Å": 9.08, "kinetic_energy_along_the_normal_eV": 6.99, "binding_that_remains_eV": 0.16, "spare_eV": 6.21, "drift_of_the_total_energy_%_of_the_kick": 3.1}], "the_slowest_flight_that_left": {"about": "In r²SCAN, after the kick of 27.11 eV. The rise, the kinetic energy and the pull are along the normal, for the centre of mass of the kicked atoms with any ligands that hung on them, less any that have broken away. Their moment is that within the PAW spheres, which hold only part of it.", "columns": ["fs", "rise_Å", "kinetic_energy_eV", "the_cell's_potential_energy_eV", "pull_back_eV_per_Å", "moment_μB"], "rows": [[10.07, 0.51, 25.14, 1.78, 6.24, 0.0], [21.13, 1.04, 21.82, 3.88, 5.9, 0.0], [32.88, 1.56, 19.04, 5.55, 4.58, 0.0], [44.46, 2.05, 17.24, 6.66, 2.89, 0.0], [56.76, 2.55, 15.95, 8.04, 2.89, 0.0], [69.69, 3.04, 13.97, 9.44, 5.04, 0.0], [84.36, 3.56, 11.17, 11.26, 5.44, 0.0], [99.11, 4.01, 8.68, 12.11, 5.62, 0.0], [118.27, 4.52, 5.9, 13.77, 4.83, 0.0], [140.84, 5.0, 3.55, 12.49, 4.99, 0.0], [167.78, 5.53, 4.63, 13.58, 3.16, 0.0], [193.96, 6.02, 2.62, 14.52, -0.24, 0.0], [223.64, 6.55, 2.97, 16.31, 2.93, 0.0], [249.56, 7.04, 4.52, 13.85, 4.41, 0.0], [278.71, 7.53, 3.02, 16.04, -10.96, 0.0], [307.74, 8.02, 2.06, 16.54, 3.01, 0.0], [341.63, 8.53, 1.89, 15.61, 2.56, 0.0]], "as_HfF₂O_comes_clear": {"angle_from_the_normal_deg": 26, "kinetic_energy_of_its_sideways_motion_eV": 0.76, "kinetic_energy_of_its_rotation_and_vibration_eV": 2.0, "kinetic_energy_of_the_slab_eV": 7.18, "largest_move_of_an_atom_of_the_slab_Å": 2.99}}, "tests_of_the_method": {"The frozen removal energy in r²SCAN on a shifted 2×2 mesh": {"eV": 21.17, "difference_eV": 0.0, "difference_%": 0.0}, "The frozen removal energy in r²SCAN with harder or semicore PAW files at 600 eV": {"eV": 21.02, "difference_eV": -0.15, "difference_%": -0.7}}, "structure": {"about": "In Å, with atoms counted from 0.", "cell": [[11.87, 0.0, 0.0], [-4.945, 11.033, 0.0], [0.0, 0.0, 27.1]], "symbols": ["F", "F", "F", "F", "F", "F", "F", "F", "F", "F", "F", "F", "F", "F", "F", "F", "F", "F", "Hf", "Hf", "Hf", "O", "O", "O", "Hf", "Hf", "Hf", "Hf", "Hf", "Hf", "F", "F", "F", "Hf", "Hf", "Hf", "F", "F", "F", "O", "O", "O", "O", "O", "O", "O", "O", "O", "O", "O", "O", "O", "O", "O", "O", "O", "O", "Hf", "Hf", "Hf", "O", "O", "O", "Hf", "Hf", "Hf", "Hf", "Hf", "Hf", "O", "O", "O", "Hf", "Hf", "Hf", "O", "O", "O", "O", "O", "O", "O", "O", "O", "O", "O", "O", "F", "Hf", "Hf", "Hf", "F", "Hf", "Hf", "Hf", "Hf", "Hf", "Hf", "O", "Hf", "Hf", "Hf", "F", "O", "F", "O", "F", "F", "F", "F", "F", "O", "F", "F", "F", "F", "F", "F", "O", "F", "F", "F", "F", "F", "F", "O", "O", "F", "O", "F", "F", "F", "F"], "positions": [[-1.868, 9.308, 2.0], [3.736, 5.632, 2.0], [9.338, 1.95, 2.002], [0.893, 5.012, 2.549], [6.496, 1.331, 2.55], [7.156, 8.689, 2.55], [2.478, 2.904, 2.79], [3.136, 10.257, 2.793], [8.741, 6.584, 2.793], [-0.059, 2.375, 2.91], [6.208, 6.051, 2.912], [0.603, 9.726, 2.913], [7.902, 3.656, 3.112], [2.297, 7.333, 3.113], [-3.308, 11.009, 3.113], [10.588, 0.273, 3.436], [4.982, 3.952, 3.436], [-0.624, 7.63, 3.437], [-1.566, 9.832, 3.786], [9.644, 2.478, 3.787], [4.039, 6.155, 3.787], [4.238, 0.622, 3.831], [-1.368, 4.301, 3.831], [4.898, 7.978, 3.832], [0.721, 3.875, 4.045], [6.986, 7.552, 4.046], [6.326, 0.195, 4.047], [3.796, 2.488, 4.232], [4.457, 9.844, 4.234], [-1.809, 6.166, 4.234], [2.743, 4.551, 4.499], [8.348, 0.873, 4.5], [-2.862, 8.229, 4.502], [1.144, 7.705, 4.713], [6.749, 4.027, 4.713], [0.484, 0.349, 4.714], [1.806, 2.053, 4.871], [8.072, 5.729, 4.874], [2.467, 9.407, 4.875], [5.873, 2.157, 4.941], [0.267, 5.835, 4.941], [6.533, 9.512, 4.942], [-0.677, 2.062, 5.205], [5.588, 5.74, 5.205], [-0.017, 9.419, 5.206], [8.494, 3.226, 5.455], [2.889, 6.904, 5.455], [-2.716, 10.583, 5.456], [4.456, 10.258, 6.171], [3.805, 2.867, 6.205], [-1.796, 6.591, 6.16], [6.607, 0.192, 6.482], [0.977, 3.839, 6.466], [7.245, 7.56, 6.519], [0.86, 7.616, 6.788], [0.212, 0.282, 6.784], [6.468, 3.928, 6.809], [5.528, 1.941, 7.025], [6.136, 9.335, 7.1], [-0.114, 5.626, 7.033], [4.24, 0.421, 7.288], [4.838, 7.771, 7.252], [-1.39, 4.079, 7.276], [0.366, 9.64, 7.271], [5.951, 5.993, 7.31], [-0.321, 2.274, 7.24], [-2.669, 10.871, 7.527], [2.903, 7.15, 7.518], [8.53, 3.514, 7.514], [-1.536, 9.043, 7.578], [9.611, 1.7, 7.563], [4.009, 5.319, 7.552], [8.372, 0.077, 7.774], [2.677, 3.81, 7.76], [-2.881, 7.518, 7.734], [2.372, 9.191, 8.082], [1.715, 1.858, 8.081], [8.046, 5.545, 7.978], [7.208, 1.938, 8.3], [-3.938, 9.336, 8.24], [1.57, 5.565, 8.231], [5.121, 10.246, 8.611], [2.664, -0.043, 9.587], [8.771, 3.685, 9.621], [3.227, 7.186, 9.547], [2.395, 3.71, 9.819], [-3.25, 7.42, 9.759], [0.777, 7.489, 9.88], [2.197, 8.983, 10.259], [7.85, 5.592, 10.098], [1.528, 1.648, 10.242], [6.365, 8.7, 10.407], [4.433, 3.363, 11.028], [5.164, 10.674, 10.64], [-5.298, 8.911, 14.044], [-3.478, 9.409, 10.52], [7.572, 1.994, 10.418], [1.861, 5.676, 10.578], [9.598, 1.563, 10.978], [-1.549, 3.475, 11.312], [4.889, 7.101, 10.898], [-0.714, 11.058, 11.383], [6.671, 6.058, 11.641], [0.208, 0.065, 10.264], [4.482, 2.816, 8.671], [6.014, 6.361, 9.307], [-0.329, 2.579, 9.307], [-1.194, 6.459, 8.538], [-1.457, 9.109, 11.03], [-3.962, 8.604, 12.305], [-0.136, 4.824, 10.46], [3.009, 11.04, 9.864], [-3.825, 3.194, 11.963], [1.593, 4.898, 12.28], [-2.475, 5.362, 11.408], [-1.456, 3.622, 13.155], [0.286, 2.467, 11.632], [6.318, 3.888, 10.151], [3.211, 1.839, 11.316], [1.085, 9.896, 11.669], [-0.565, 11.126, 13.23], [-6.589, 7.676, 12.797], [5.015, 3.501, 12.789], [-9.641, 7.396, 11.762], [-6.793, 9.312, 15.11], [5.678, 1.522, 10.892], [3.932, 5.345, 11.075], [-6.05, 10.322, 12.531], [4.026, 9.029, 11.007], [-4.088, 10.224, 14.635], [-4.594, 7.359, 14.836], [-2.868, 10.852, 11.932], [0.418, 10.121, 9.34]], "held_atoms": [0, 1, 2, 3, 4, 5, 6, 7, 8, 9, 10, 11, 12, 13, 14, 15, 16, 17, 18, 19, 20, 21, 22, 23, 24, 25, 26, 27, 28, 29, 30, 31, 32, 33, 34, 35, 36, 37, 38, 39, 40, 41, 42, 43, 44, 45, 46, 47], "kicked_atoms": [90, 116], "direction_of_the_kick": [0, 0, 1], "moves_of_over_0.2_Å_by_the_end_of_the_trial_at_27.11_eV": {"O 60": [-0.07, -0.11, -0.16], "Hf 64": [-0.03, -0.06, 0.24], "Hf 73": [0.02, -0.14, 0.15], "O 75": [-0.16, -0.14, 0.16], "O 80": [0.06, -0.04, 0.25], "O 82": [-0.14, -0.33, -0.01], "O 84": [0.09, -0.11, 0.18], "O 85": [0.27, 0.12, 0.15], "Hf 90": [1.3, -1.89, 8.65], "F 91": [-0.08, -0.08, 0.39], "Hf 92": [-0.74, -0.08, 1.0], "Hf 94": [-0.24, 0.49, 0.46], "Hf 96": [-0.19, -0.2, 0.05], "O 98": [-0.05, -0.2, -0.39], "Hf 99": [0.02, -0.23, -0.36], "Hf 100": [-0.04, -0.08, 0.31], "Hf 101": [-0.22, 0.05, -0.62], "F 102": [0.1, 0.2, 0.16], "O 103": [-0.08, -0.23, 0.13], "F 104": [0.01, -0.24, 0.0], "O 105": [-0.04, -0.14, 0.24], "F 108": [-0.36, 0.42, 0.66], "F 109": [-0.09, 0.46, 0.48], "F 110": [0.2, -0.07, 0.43], "O 111": [-0.33, -0.22, 0.03], "F 112": [0.0, -0.68, 0.15], "F 113": [0.46, -1.23, 0.35], "F 115": [0.43, -0.98, -0.46], "F 116": [2.69, -0.92, 8.01], "F 117": [0.37, -0.01, 0.53], "O 118": [-0.12, -2.23, 5.84], "F 119": [-0.44, -0.03, -0.21], "F 120": [-1.66, 1.47, -2.01], "F 121": [-0.08, -0.13, 0.25], "F 122": [-0.8, -0.7, 1.04], "F 123": [-0.09, -0.17, 0.09], "F 124": [-0.56, 0.47, -0.75], "O 125": [-0.25, 0.05, 0.05], "O 126": [0.0, -0.16, 0.5], "F 127": [0.2, 0.18, 0.18], "O 128": [-0.1, 0.01, 0.17], "F 129": [-1.17, 0.11, 1.49], "F 130": [-0.46, 0.39, 0.47], "F 131": [-1.04, -0.75, 8.07], "F 132": [-0.33, 0.05, -0.16]}}, "run_times": ["r²SCAN relaxation in VASP (133 atoms): 750 s on 32 vCPUs (AMD EPYC).", "single point in VASP (r²SCAN), 9 runs (129 to 133 atoms): 202 to 1,683 s each on 32 vCPUs (AMD EPYC, Intel Xeon).", "single points of a free atom or molecule in VASP, in several spin states (r²SCAN), 5 runs (2 to 4 atoms): 105 to 285 s each on 16 vCPUs (AMD EPYC, Intel Xeon).", "a leg of a r²SCAN trajectory in VASP, 30 runs (133 atoms): 533 to 10,242 s each on 32 vCPUs (AMD EPYC, Intel Xeon).", "single points in VASP (r²SCAN, r²SCAN+rVV10, PBEsol, RPBE), 2 runs (131 to 133 atoms): 213 to 643 s each on 32 vCPUs (AMD EPYC, Intel Xeon).", "single points of a free atom or molecule in VASP, in several spin states (r²SCAN, r²SCAN+rVV10, PBEsol, RPBE) (2 atoms): 160 s on 16 vCPUs (AMD EPYC).", "r²SCAN single point in VASP, with Bader's charges by critic2 (133 atoms): 191 s on 32 vCPUs (Intel Xeon).", "single points in VASP (r²SCAN, HSE06), 2 runs (131 to 133 atoms): 1,142 to 4,637 s each on 32 vCPUs (AMD EPYC).", "single points of a free atom or molecule in VASP, in several spin states (r²SCAN, HSE06) (2 atoms): 199 s on 16 vCPUs (Intel Xeon)."]}